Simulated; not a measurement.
{"formula": "NH4SnBr3", "space_group": "P2_1", "property": "electric field gradients and quadrupole couplings", "method": {"name": "r²SCAN+rVV10", "program": "dft", "known_error": "In our tests on 74 crystals, 83 quadrupole couplings of various elements lay typically 10% from the measured ones, and within 25% four times in five, though small ones can be far off."}, "notes": ["The gradients are for atoms at rest. Vzz is the tensor's principal value of largest size. A coupling is the size of eQVzz/h, for the isotope's tabulated quadrupole moment Q (Stone, IAEA, INDC(NDS)-0833, 2021). A site's number counts its element's sites in the structure's order.", "Spin–orbit coupling is left out, which can move the gradients at and beside Sn. In our tests it moved some heavy elements' by next to nothing, and Bi's in Bi₂Se₃ by over half.", "Our tests had no ²H, and no ¹⁴N in a molecule. Where water or a CH₃, NH₃ or NH₄ group turns, a measured coupling is an average, and can be far smaller.", "The remaining notes are on the crystal's structure and ground state.", "The gap in r²SCAN+rVV10 is typically 20 to 30% too narrow, by our tests.", "With spin–orbit coupling a gap in r²SCAN+rVV10 is usually too narrow, so it needn't be nearer the real one than the gap without."], "values": {"sites": {"N": {"Vzz_1e21_V_per_m2": -0.2, "asymmetry": 0.62, "isotope": "14N", "quadrupole_coupling_size_MHz": 0.1, "highest_NQR_line_MHz": 0.09}, "H1": {"Vzz_1e21_V_per_m2": 3.05, "asymmetry": 0.01, "isotope": "2H", "quadrupole_coupling_size_MHz": 0.211, "highest_NQR_line_MHz": 0.159}, "H2": {"Vzz_1e21_V_per_m2": 2.96, "asymmetry": 0.01, "isotope": "2H", "quadrupole_coupling_size_MHz": 0.205, "highest_NQR_line_MHz": 0.154}, "H3": {"Vzz_1e21_V_per_m2": 2.92, "asymmetry": 0.01, "isotope": "2H", "quadrupole_coupling_size_MHz": 0.202, "highest_NQR_line_MHz": 0.152}, "H4": {"Vzz_1e21_V_per_m2": 3.12, "asymmetry": 0.0, "isotope": "2H", "quadrupole_coupling_size_MHz": 0.215, "highest_NQR_line_MHz": 0.162}, "Sn": {"Vzz_1e21_V_per_m2": -3.92, "asymmetry": 0.39}, "Br1": {"Vzz_1e21_V_per_m2": 20.5, "asymmetry": 0.42, "Vzz_axis": "at 75° to the line to its nearest atom, an H", "isotope": "79Br", "quadrupole_coupling_size_MHz": 153, "highest_NQR_line_MHz": 78.6}, "Br2": {"Vzz_1e21_V_per_m2": -10.6, "asymmetry": 0.45, "Vzz_axis": "towards a neighbouring H", "isotope": "79Br", "quadrupole_coupling_size_MHz": 79.2, "highest_NQR_line_MHz": 40.9}, "Br3": {"Vzz_1e21_V_per_m2": -14.7, "asymmetry": 0.57, "Vzz_axis": "at 62° to the line to its nearest atom, an H", "isotope": "79Br", "quadrupole_coupling_size_MHz": 110, "highest_NQR_line_MHz": 58.0}}}, "structure": {"cell": {"a": 4.352, "b": 11.099, "c": 7.379, "beta": 106.75}, "sites": [["N", "2a", 0.2365, 0, 0.4948], ["H", "2a", 0.0343, 0.0228, 0.3887], ["H", "2a", 0.1702, 0.9707, 0.6105], ["H", "2a", 0.3636, 0.934, 0.4495], ["H", "2a", 0.3742, 0.0758, 0.5337], ["Sn", "2a", 0.0275, 0.7372, 0.0234], ["Br", "2a", 0.0875, 0.4963, 0.1414], ["Br", "2a", 0.3621, 0.2903, 0.6891], ["Br", "2a", 0.3651, 0.6838, 0.7493]], "relaxed_in": "r²SCAN+rVV10", "starting_structure": "a calculated one from the Alexandria database"}, "ground_state": {"method": "r²SCAN+rVV10", "program": "dft", "energy_above_hull_meV_per_atom": 8, "magnetic_order": "none"}, "notes_on_the_results": {"notes": ["By Löwdin's projections, Br1's p orbital along the axis of Vzz holds 1.66 electrons, and the two across it 1.91 each on average; Br2's p orbital along the axis of Vzz holds 1.92 electrons, and the two across it 1.79 each on average; Br3's p orbital along the axis of Vzz holds 1.94 electrons, and the two across it 1.77 each on average. These counts move charge from anions to cations, so they compare only between sites with like neighbours, and to about 0.03 electron. In our tests such counts followed large changes of a gradient, but not always those of about 10%.", "The remaining notes are on the crystal's structure and ground state.", "The crystal's relaxation began in space group P1 with 18 atoms in the primitive cell, and ended within 0.03 Å of the higher symmetry of space group P2_1."]}, "run_times": {"this_property": ["r²SCAN+rVV10 single point with electric field gradients (18 atoms, 135 k-points): 27 s on 16 vCPUs (Intel Xeon).", "r²SCAN+rVV10 single point (18 atoms, 135 k-points): 26 s on 16 vCPUs (Intel Xeon).", "Together these used 14 vCPU-minutes."]}}